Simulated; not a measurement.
{"formula": "GeO2", "space_group": "P4_2/mnm", "property": "a dopant's or impurity's charge states, levels and formation energy", "of": {"defect": "H on O's site"}, "series": ["Guests on O's site in GeO2 (P4_2/mnm)", "H on O's site in different crystals"], "results": {"r²SCAN": {"method": {"name": "r²SCAN supercell at one k-point, searched from several starting structures in PBEsol, corrected for its size, and set against HSE06's band edges, with the energies of the states that are stable or nearly so from a larger supercell of 234 atoms", "program": "VASP 6.6.1 for the supercells and the alignment of the band edges, and our DFT code for the host's permittivities, gap in HSE06 and competing phases, with our own scripts for the search, the relaxations and the size correction", "known_error": "As it's run here, 16 levels of single donors were 0.12 eV from measured ones on average, or 39% of their mean depth. It gave no value for 4 more, which may be the harder ones. The tests of the method as it's run here weren't blind: the calculation, and our rules for which values count, were refined after results on those cases had been seen, though nothing was fitted to them. With earlier builds and no larger supercell, a blind test missed our pass mark on 20 donors, whose depths were 0.15 eV from measured ones on average (75% of the mean depth). Formation energies were checked only for 8 interstitial 3d metals in Si, and were 0.43 eV (16%) from measured ones on average, and mostly too low.", "formation_energies": "They are VASP's, all lowered by 0.15 eV, which is our DFT code's difference from it on single points at a charge of +1, each with its own elements. That is because VASP's PAW files here are lighter."}, "values": {"host_band_gap_in_HSE06_eV": 3.76, "stable_charges": [1, 0], "further_charges_may_be_stable": true, "transition_levels": [{"charges": "+1/0", "above_valence_band_eV": null, "below_conduction_band_eV": null}], "formation_energy_with_fermi_level_at_valence_band_top_eV": {"+1": -0.53, "0": null, "-1": 7.57}, "formation_energy_with_fermi_level_in_mid_gap_eV": 1.35, "growth_for_these_energies": {"favours_the_defect": "most", "chemical_potentials_from_elements_at_0_K_eV": {"H": -0.71, "O": -2.73}, "in_equilibrium_with": ["elemental Ge", "H₂ gas at 1000 K and 1 bar"]}, "unpaired_electrons": {"+1": 0, "0": 1}}, "bader_charges": {"method": "Bader's partition of r²SCAN's density in our DFT code, on VASP's structures and spins, in units of e. They are usually much smaller than formal charges.", "by_the_cell's_charge": {"+1": {"guest": -0.48, "atom_that_it_replaces": -1.3, "nearest_neighbours": [{"element": "Ge", "count": 3, "mean_charge": 2.5, "in_the_perfect_crystal": 2.61}]}}}, "second_code": {"method": "Our DFT code repeated the stable states in r²SCAN as single points on VASP's structures and spins, with its own PAW files and its own energies of the elements. It then searched each for a lower electronic state, with the spin free and the atoms held. The structures, the band edges, any change in a larger supercell and any hydrogen-like estimate are taken from the first calculation, so those aren't checked. For a localised carrier only the closed shell at its structure was repeated, since its energy is taken from that.", "formation_energy_from_the_elements_in_mid_gap": {"VASP_eV": 3.52, "dft_eV": 3.37, "difference_as_percent": -4.2}, "search_by_charge": {"+1": "It found no state more than 0.05 eV lower."}}}, "HSE06": {"method": {"name": "HSE06 supercell at one k-point, with the atoms relaxed from where r²SCAN left them after a search in PBEsol, and corrected for its size, with r²SCAN's changes of energy in a larger supercell of 234 atoms", "program": "Our DFT code, after the semilocal runs in VASP 6.6.1, with our own scripts for the search, the relaxations and the size correction", "known_error": "As it's run here, 19 levels of single donors were 0.10 eV from measured ones on average, or 32% of their mean depth. It gave no value for 1 more, which may be the harder ones. The tests of the method as it's run here weren't blind: the calculation, and our rules for which values count, were refined after results on those cases had been seen, though nothing was fitted to them. With an earlier build of VASP, no larger supercell and the atoms held, a blind test missed our pass mark on 20 donors, whose depths were 0.13 eV from measured ones on average (59% of the mean depth)."}, "values": {"host_band_gap_eV": 3.78, "stable_charges": [1, 0], "further_charges_may_be_stable": true, "transition_levels": [{"charges": "+1/0", "rests_on": "a hydrogen-like model with r²SCAN's band mass", "above_valence_band_eV": 3.75, "below_conduction_band_eV": 0.02, "kind": "shallow donor"}]}}, "DD-RSH-CAM": {"method": {"name": "DD-RSH-CAM supercell at one k-point, with the atoms relaxed from where r²SCAN left them after a search in PBEsol, and corrected for its size, with r²SCAN's changes of energy in a larger supercell of 234 atoms", "program": "Our DFT code, after the semilocal runs in VASP 6.6.1, with our own scripts for the search, the relaxations and the size correction", "known_error": "As it's run here, 20 levels of single donors were 0.15 eV from measured ones on average, or 50% of their mean depth, and mostly too deep. The tests of the method as it's run here weren't blind: the calculation, and our rules for which values count, were refined after results on those cases had been seen, though nothing was fitted to them. With an earlier build of VASP, no larger supercell and the atoms held, a blind test missed our pass mark on 17 donors, whose depths were 0.19 eV from measured ones on average (79% of the mean depth)."}, "values": {"host_band_gap_eV": 5.19, "stable_charges": [1, 0], "further_charges_may_be_stable": true, "transition_levels": [{"charges": "+1/0", "rests_on": "a hydrogen-like model with r²SCAN's band mass", "above_valence_band_eV": 5.17, "below_conduction_band_eV": 0.02, "kind": "shallow donor"}]}}}, "agreement": "The functionals r²SCAN, HSE06 and DD-RSH-CAM agree that this defect can turn positive (a donor level), and that it is stable at a charge of +1 and 0. A level counts here however deep it is, and needn't dope the crystal. Further charges may be stable in each. The one level that can be compared is (+1/0): HSE06 and DD-RSH-CAM make it shallow by the same hydrogen-like model, and differ by 1% of the gap. Levels that aren't settled in r²SCAN are left out of this comparison, and may differ more. These results aren't independent: the hybrids start from r²SCAN's structures and spins, or from each other's, and try no other charge, and r²SCAN takes HSE06's band edges.", "formation_energy_from_the_elements_in_mid_gap": {"about": "The guest comes from its element at 0 K, and any atom that it replaces returns to its own, so no compound limits their chemical potentials. The Fermi level is in the middle of HSE06's gap, and each method has its own lowest charge there. The elements have r²SCAN's structures and magnetic orders in each method, but for weak moments and moves worth under 0.05 eV, and any change that r²SCAN found in a larger supercell is added in each. Unless it's noted otherwise, the r²SCAN and rev-vdW-DF2 values are VASP's, shifted by our DFT code's difference from it on single points in r²SCAN. The HSE06 value comes from the same code and supercells as its levels, with no dispersion forces. The rev-vdW-DF2 value comes from single points in VASP on r²SCAN's structures and spins, at each charge within 0.5 eV of the lowest in r²SCAN. HSE06's and rev-vdW-DF2's formation energies haven't been checked against measurements.", "r²SCAN": {"program": "VASP, shifted towards our DFT code", "charge": 1, "energy_eV": 3.37}, "HSE06": {"program": "our DFT code", "charge": 1, "energy_eV": 3.21, "by_charge_with_fermi_level_at_valence_band_top_eV": {"+1": 1.32}}, "rev-vdW-DF2": {"program": "VASP, shifted towards our DFT code", "charge": 1, "energy_eV": 3.15}, "agreement": {"on_the_sign": "they agree", "spread_eV": 0.22, "spread_as_percent_of_the_mean_size": 7}}, "explaining_quantities": {"about": "These are for the first supercell, and the charges that came out stable, except those whose energy is only an estimate. Each functional relaxes from the last one's structure, and stops once it's predicted to gain under 8 meV more (16 in r²SCAN, after its first step), so distances may be a few hundredths of an Å off its own minimum, or still the last one's. One k-point can split bonds that should be equal, by as much as 6% for a soft centre in a narrow gap, and so a splitting of that size doesn't show a real distortion. A guest's move off its site may be false too. Orbitals are Kohn–Sham ones at the supercell's one k-point, which misses the band edges, and count from that functional's own valence-band top with no correction for the cell's charge, so they aren't transition levels. The nearest atoms needn't all be bonded.", "host_band_edges_on_r²SCAN's_structure_with_the_mean_potentials_aligned": {"r²SCAN": {"valence_band_top_eV": 0.0, "conduction_band_bottom_eV": 2.48}, "HSE06": {"valence_band_top_eV": -0.94, "conduction_band_bottom_eV": 2.82}}, "host_static_permittivity_in_r²SCAN_principal_values": [10.5, 14.3, 14.3], "r²SCAN": {"moments_and_shares": "within VASP's atomic spheres", "nearest_atoms_of_the_replaced_atom_Å": {"Ge": [1.88, 1.88, 1.9]}, "by_charge": {"+1": {"nearest_atoms_Å": {"Ge": [1.84, 1.88, 2.21], "O": [2.29]}, "guest_off_its_site_Å": 0.13, "largest_move_of_a_host_atom_Å": 0.17, "the_cell's_moment_μB": 0, "highest_filled_orbital": {"eV": -0.23, "percent_on_the_guest": 0}, "lowest_empty_orbital": {"eV": 3.31, "percent_on_the_guest": 1}}, "0": {"is_settled": false, "nearest_atoms_Å": {"Ge": [1.63, 2.04, 2.17]}, "guest_off_its_site_Å": 0.29, "largest_move_of_a_host_atom_Å": 0.16, "percent_of_the_trapped_carrier_on_the_guest": 2}}}, "HSE06": {"moments_and_shares": "Hirshfeld's and Voronoi's, in our DFT code", "nearest_atoms_of_the_replaced_atom_Å": {"Ge": [1.88, 1.88, 1.91]}, "by_charge": {"+1": {"nearest_atoms_Å": {"Ge": [1.84, 1.88, 2.23], "O": [2.3]}, "guest_off_its_site_Å": 0.12, "largest_move_of_a_host_atom_Å": 0.2, "the_cell's_moment_μB": 0, "highest_filled_orbital": {"eV": -0.23, "percent_on_the_guest": 0}, "lowest_empty_orbital": {"eV": 4.67, "percent_on_the_guest": 6}}}}, "DD-RSH-CAM": {"moments_and_shares": "Hirshfeld's and Voronoi's, in our DFT code", "nearest_atoms_of_the_replaced_atom_Å": {"Ge": [1.87, 1.87, 1.92]}, "by_charge": {"+1": {"nearest_atoms_Å": {"Ge": [1.84, 1.88, 2.28], "O": [2.28]}, "guest_off_its_site_Å": 0.14, "largest_move_of_a_host_atom_Å": 0.23, "the_cell's_moment_μB": 0, "highest_filled_orbital": {"eV": -0.23, "percent_on_the_guest": 0}, "lowest_empty_orbital": {"eV": 6.19, "percent_on_the_guest": 6}}}}}, "structure": {"host": {"relaxed_in": "r²SCAN", "relaxed_by": "our DFT code", "cell": {"a": 4.412, "c": 2.87}, "sites": [["Ge", "2a", 0, 0, 0], ["O", "4f", 0.3061, 0.3061, 0]], "starting_structure": "a measured one from the Crystallography Open Database"}, "defect_in_r²SCAN": {"supercell_vectors_Å": [[0.0, 8.823, -5.74], [8.823, 0.0, -5.74], [-8.823, 0.0, -5.74]], "the_16_nearest_atoms_from_the_guest_by_charge_Å": {"+1": [["Ge", 0.8, 0.8, -1.45], ["Ge", 0.81, 0.81, 1.49], ["Ge", -1.56, -1.56, 0.01], ["O", 1.62, 1.62, 0.02], ["O", -0.58, 2.09, -1.4], ["O", 2.09, -0.58, -1.4], ["O", -0.58, 2.08, 1.43], ["O", 2.08, -0.58, 1.43], ["O", -2.25, -0.55, -1.39], ["O", -0.56, -2.25, -1.39], ["O", -0.55, -2.25, 1.42], ["O", -2.25, -0.55, 1.42], ["O", -0.08, -0.09, -2.84], ["O", -0.08, -0.08, 2.88], ["O", 1.64, -2.79, 0.02], ["O", -2.79, 1.64, 0.02]], "0, not settled": [["Ge", 0.79, 0.79, 1.17], ["Ge", 0.78, 0.78, -1.72], ["Ge", -1.53, -1.53, -0.27], ["O", 1.67, 1.67, -0.25], ["O", -0.56, 2.16, 1.16], ["O", 2.16, -0.56, 1.16], ["O", -0.53, -2.23, 1.14], ["O", -2.23, -0.53, 1.14], ["O", -0.07, -0.07, 2.64], ["O", -2.21, -0.52, -1.67], ["O", -0.52, -2.21, -1.67], ["O", -0.58, 2.18, -1.71], ["O", 2.18, -0.58, -1.71], ["O", -0.08, -0.08, -3.23], ["O", 1.67, -2.76, -0.27], ["O", -2.76, 1.67, -0.27]]}}}, "notes": {"on all the methods": ["Charges from +1 to −1 were calculated, in a supercell of 96 atoms whose images lie 10.5 Å apart. There, at one mean-value k-point, away from Γ, VASP relaxed 19 defect structures with PBEsol, and then, with r²SCAN, the best at each charge that the defect held. A relaxation stops, often at its first step in the second functional, once it is predicted to gain under 4 meV more in the first or 8 meV in the second (16 after its first step), and that gain is counted. One that runs out of steps may have up to 50 meV left. The size correction (after Kumagai and Oba) uses a static permittivity of 10.5 to 14.3 by axis. Of the structures in PBEsol, 4 began from random distortions, at a charge of +1. Where PBEsol left other forms near the best there, the lowest few were relaxed in r²SCAN too. Last, four in PBEsol began from the best structure of a nearby charge. That stage found no clearly lower state that is counted.", "Only the nearest neighbours are listed, so longer bonds may be left out.", "Every value leaves out spin–orbit coupling, which in r²SCAN hardly changes the host's gap.", "The host was relaxed with its symmetry kept. On a coarser k-mesh that both codes took, VASP's gap with the supercell's PAW files differs from our DFT code's in HSE06 by −0.042 eV (−1.1%), and in DD-RSH-CAM by −0.134 eV (−2.6%). The conduction-band bottom is set by our DFT code's gap, so depths below it from VASP's cells would change by as much against VASP's own.", "DD-RSH-CAM's share of exact exchange comes from the electronic permittivity in r²SCAN, and wasn't made self-consistent. Fitted to the screening in the random-phase approximation on r²SCAN's bands, its inverse range is 1.53 Å⁻¹.", "The search can still miss a lower structure. In 91 settled defects of a random sample, twelve further random starting structures at each charge that they held lowered the least energy at some Fermi level by over 0.1 eV in 11, in r²SCAN's first supercell. The median of those falls was 0.4 eV (17% of the gap), and the largest 1.9 eV. Counting unstable charges too, 27 of 424 states fell by over 0.1 eV. This record's values include no such further random structures.", "To scale any error here, 0.1 eV is 2.7% of this crystal's gap in HSE06. The tests and other runs of ours that the methods' notes cite mostly used earlier builds of the programs."], "on r²SCAN": ["Aligned by the mean electrostatic potential, HSE06's valence-band top lies 0.94 eV below r²SCAN's, and its conduction-band bottom 0.34 eV above r²SCAN's, whose gap is 2.48 eV with the supercell's settings. Unless it is said below, a deep level stays put while those edges move, so its depth changes by that edge's shift.", "With r²SCAN, VASP also relaxed the states that are stable or nearly so in a larger supercell, of 234 atoms whose images lie 13.5 Å apart, and corrected them likewise. That changed their energies by −0.04 eV at +1 and +0.01 eV at 0 with the electron trapped. The results include those changes, while the structures are the first cell's. Any other charge takes the change of the nearest one that was repeated without a trapped carrier. Counting from the valence-band top, the first cell alone gave (+1/0) at 3.66 eV. Not all of that is settled.", "It isn't known whether the defect can turn negative.", "At a charge of +1, it has 3 Ge at 1.84 to 2.21 Å, where O had 3 Ge at 1.88 to 1.91 Å. At a charge of 0 the defect has the localised electron. 34% of its orbital is on one Ge, with 10% on another Ge and 27% in all on four O nearby. The first Ge's bond to H, of 1.84 Å, lengthens by 0.20 Å, and its 5 bonds to O, of 1.84 to 1.89 Å, lengthen by between 0.04 and 0.07 Å. Another bond of 1.88 Å, between one Ge and one H, shortens by 0.25 Å.", "At a charge of −1 it or the atoms near it can rearrange, but the best such structure that was found misses being stable by 0.62 eV where it comes nearest: it has 1 Ge at 1.48 Å, where O had 3 Ge at 1.88 to 1.91 Å (of which 2 Ge are now 2.20 to 2.23 Å away), and lies 0.5 Å off the site.", "These further numbers aren't settled. The distortion that traps the electron costs 1.03 eV, so that its light would peak at 2.68 eV.", "At a charge of 0 the electron is loosely trapped. In our tests such ones came out up to 1.1 eV deeper than in HSE06, so that charge's energy and levels aren't settled.", "These numbers aren't settled, and are only for information. With the Fermi level at the valence-band top, the formation energy came out at 3.19 eV at a charge of 0. A localised carrier's energy is from an orbital of the distorted cell without it, and moves with its band edge from r²SCAN to HSE06. Counted from the valence-band top, the runs put the level (+1/0) at 3.71 eV.", "H₂ and O₂ are taken as no richer than at 1000 K and 1 bar, and all else is at 0 K. With the Fermi level less than 0.53 eV above the valence-band top its energy is below zero, so it would form until it had pushed the Fermi level back.", "HSE06 often makes so wide a gap too narrow, by a few tenths of an eV or, in the widest, by over 2 eV, so levels may lie further from one edge or both than is given, and one just inside the true gap may be missed. The edges' error also passes into the formation energies of charged states, and of those with a shallow or localised carrier.", "The chemical potentials rest on energies at 0 K in r²SCAN, by our DFT code, of the elements, the host and any competing phases, each relaxed within its symmetry and searched for lower magnetic states in small cells. Those phases were picked from lists of known and predicted crystals by earlier calculations and learned potentials' estimates, so one may have been missed. Unmeasured cells that seem to be only the host with a little of the guest weren't counted."], "on HSE06": ["Our DFT code then relaxed the perfect cell and four of the defect's structures in HSE06, on the same lattice. The perfect cell's atoms moved by up to 0.01 Å, which gained 0.04 eV, and the defect's structures were given the same moves beforehand. The valence-band top and the gap of 3.78 eV are HSE06's by our DFT code for the crystal's own cell, whose atoms were relaxed likewise, but on a k-mesh and with its symmetry kept. That widened the gap by 0.02 eV.", "At each structure's end our DFT code searched for a lower electronic state, with the net spin free. The atoms were held in that search, so it can miss a state that is lower only once they have moved. For the states that count it found none more than 0.03 eV lower.", "With r²SCAN, VASP also relaxed the states that are stable or nearly so in a larger supercell, of 234 atoms whose images lie 13.5 Å apart, and corrected them likewise. That changed their energies by −0.04 eV at +1 and +0.01 eV at 0. HSE06 wasn't run in that cell, and its energies at those charges are given the same changes. Any other charge takes the change of the nearest one that was repeated without a trapped carrier. Where its own electron is spread and not trapped, that state takes the change of the one without it.", "As the Fermi level rises through the gap, the defect's charge goes from +1 to 0. (+1/0) is shallow: no deeper state of its electron was found, and a hydrogen-like model with a calculated band mass of 0.27 free-electron masses binds it by roughly 0.022 eV. No negative state was found to be stable in the gap (but no starting structure put a second electron into the first one's distortion).", "Counting from the valence-band top, the study from r²SCAN's energies, in HSE06's gap of 3.76 eV on r²SCAN's structure, has (+1/0) at 3.71 eV. That study's energy at a charge of 0 isn't plain r²SCAN's, whose self-interaction tends to spread a carrier. The trapped electron's energy is taken from its orbital, as calculated in the same structure without that carrier. Not all of that study's levels are settled.", "At a charge of +1, it has 3 Ge at 1.84 to 2.23 Å, where O had 3 Ge at 1.87 to 1.92 Å.", "At a charge of −1 it can rearrange, but the best such structure that was found misses being stable by 0.67 eV where it comes nearest: it has 1 Ge at 1.48 Å, where O had 3 Ge at 1.87 to 1.92 Å (of which 2 Ge are now 2.24 Å away), and lies 0.5 Å off the site.", "The defect's own relaxation in HSE06 gained 0.01 eV at +1, 0.02 eV at 0 and 0.03 eV at −1.", "A shallow level's depth isn't the hybrid's own, since the model takes the mass and permittivity that the study in r²SCAN used. HSE06 often makes so wide a gap too narrow, by a few tenths of an eV or, in the widest, by over 2 eV, so levels may lie further from one edge or both than is given, and one just inside the true gap may be missed."], "on DD-RSH-CAM": ["Our DFT code then relaxed the perfect cell and four of the defect's structures in DD-RSH-CAM, on the same lattice. The perfect cell's atoms moved by up to 0.01 Å, which gained 0.12 eV, and the defect's structures were given the same moves beforehand. The valence-band top and the gap of 5.19 eV are DD-RSH-CAM's by our DFT code for the crystal's own cell, whose atoms were relaxed likewise, but on a k-mesh and with its symmetry kept. That widened the gap by 0.04 eV. DD-RSH-CAM's share of exact exchange falls from 100% at short range to 25% at long range, which is the inverse of the crystal's electronic permittivity, and is half way between at 0.3 Å.", "At each structure's end our DFT code searched for a lower electronic state, with the net spin free. The atoms were held in that search, so it can miss a state that is lower only once they have moved. For the states that count it found none more than 0.03 eV lower.", "With r²SCAN, VASP also relaxed the states that are stable or nearly so in a larger supercell, of 234 atoms whose images lie 13.5 Å apart, and corrected them likewise. That changed their energies by −0.04 eV at +1 and +0.01 eV at 0. DD-RSH-CAM wasn't run in that cell, and its energies at those charges are given the same changes. Any other charge takes the change of the nearest one that was repeated without a trapped carrier. Where its own electron is spread and not trapped, that state takes the change of the one without it.", "As the Fermi level rises through the gap, the defect's charge goes from +1 to 0. (+1/0) is shallow: no deeper state of its electron was found, and a hydrogen-like model with a calculated band mass of 0.27 free-electron masses binds it by roughly 0.022 eV. No negative state was found to be stable in the gap (but no starting structure put a second electron into the first one's distortion).", "Counting from the valence-band top, the study from r²SCAN's energies, in HSE06's gap of 3.8 eV, has (+1/0) at 3.71 eV. That puts (+1/0) 0.04 eV below HSE06's conduction-band bottom. That study's energy at a charge of 0 isn't plain r²SCAN's, whose self-interaction tends to spread a carrier. The trapped electron's energy is taken from its orbital, as calculated in the same structure without that carrier. Not all of that study's levels are settled.", "At a charge of +1, it has 2 Ge at 1.84 to 1.88 Å, where O had 3 Ge at 1.87 to 1.92 Å (of which 1 Ge is now 2.28 Å away).", "At a charge of −1 it can rearrange, but the best such structure that was found misses being stable by 0.05 eV where it comes nearest: it has 1 Ge at 1.48 Å, where O had 3 Ge at 1.87 to 1.92 Å (of which 2 Ge are now 2.28 Å away), and lies 0.6 Å off the site.", "The defect's own relaxation in DD-RSH-CAM gained 0.04 eV at +1, 0.07 eV at 0 and 0.07 eV at −1.", "A shallow level's depth isn't the hybrid's own, since the model takes the mass and permittivity that the study in r²SCAN used. In our tests on oxides of Zn, Cd or main-group metals, DD-RSH-CAM's gap was usually wider than the measured one, in nine of them by 0.7 eV on average. So this gap may be too wide, and levels may lie nearer one edge or both than is given."]}, "run_times": ["HSE06 single point, with a search for lower states, in our DFT code (96 atoms): 311 s on 8 vCPUs (AMD EPYC).", "HSE06 relaxation, with a search for lower states, in our DFT code, 5 runs (96 atoms): 208 to 1,139 s each on 8 vCPUs (AMD EPYC).", "HSE06 band edges of the host in our DFT code (6 atoms): 5 s on 16 vCPUs (AMD EPYC).", "HSE06 relaxation of the host's own cell in our DFT code (6 atoms): 18 s on 8 vCPUs (AMD EPYC).", "HSE06 band edges of the host in our DFT code (6 atoms): 11 s on 8 vCPUs (AMD EPYC).", "DD-RSH-CAM single point, with a search for lower states, in our DFT code (96 atoms): 430 s on 8 vCPUs (AMD EPYC).", "DD-RSH-CAM relaxation, with a search for lower states, in our DFT code, 5 runs (96 atoms): 293 to 1,869 s each on 8 vCPUs (AMD EPYC, Intel Xeon).", "DD-RSH-CAM band edges of the host in our DFT code (6 atoms): 8 s on 16 vCPUs (AMD EPYC).", "DD-RSH-CAM relaxation of the host's own cell in our DFT code (6 atoms): 23 s on 8 vCPUs (AMD EPYC).", "DD-RSH-CAM band edges of the host in our DFT code (6 atoms): 26 s on 8 vCPUs (AMD EPYC).", "HSE06 single point of a reference in our DFT code, 2 runs (2 atoms): 5 to 10 s each on 8 vCPUs (AMD EPYC).", "r²SCAN single point, with a search for lower states, in our DFT code, 3 runs (96 atoms): 44 to 49 s each on 8 vCPUs (AMD EPYC).", "r²SCAN single point of a reference in our DFT code, 2 runs (2 atoms): 4 to 9 s each on 8 vCPUs (AMD EPYC)."]}